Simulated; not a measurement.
{"material": "A free film of wurtzite (P6₃mc) AlN with (0001) faces, 4 layers of cations thick, in a 2×2 cell, at its crystal's own lattice, with 3 × (OH⁻ added on the polarisation's positive face and H⁺ added on its negative one) in the cell", "series": ["A free film of wurtzite (P6₃mc) AlN with (0001) faces, 4 layers of cations thick, in a 2×2 cell, at its crystal's own lattice. What changes is what cancels the polarisation's bound charge.", "A free film of wurtzite (P6₃mc) AlN with (0001) faces, in a 2×2 cell, at its crystal's own lattice, with 3 × (OH⁻ added on the polarisation's positive face and H⁺ added on its negative one) in the cell. What changes is the thickness.", "A free film of a compound in the phase wurtzite (P6₃mc) with (0001) faces, 4 layers of cations thick, in a 2×2 cell, at its crystal's own lattice, with 3 × (OH⁻ added on the polarisation's positive face and H⁺ added on its negative one) in the cell. What changes is the compound."], "method": "Plane-wave PAW DFT in VASP 6.6.1, with static nuclei and a 600 eV cutoff, on a neutral periodic film of Al16N16H6O3 with 14 Å of vacuum and a dipole correction. It was cut from the crystal's r²SCAN+rVV10 structure (indexed on a cell of 3.102, 3.102 and 4.970 Å at 90.0°, 90.0° and 120.0°), with a face of 6.203 × 6.203 Å at 60.0°. Energies are on a 3×3 k-mesh. Levels are on a 2×2 one with Γ, which can miss a band's edge, and so are HSE06's energies, as differences from r²SCAN+rVV10's. One-shot HSE06 is HSE06's energy and levels on r²SCAN+rVV10's orbitals, without self-consistency. There is no vibrational energy, substrate or electrode. The learned potential PET-MAD, with an electrostatic term of ours, relaxed 1273 arrangements of a face on 1 cut of the crystal, with the inside held, and then 29 whole films. It also relaxed 4 starts made from the forms that like films take at another thickness or strain, in a smaller cell or in a like compound. With steps from PET-MAD, r²SCAN+rVV10 relaxed 5 structures, and this is the lowest that keeps the phase. The others ended +0.01, +0.04, +0.07 and +0.13 eV from it. No larger cell was searched, and no other phase unless this film or a like one fell into it. Its cations were cut only as they can be in the face's smallest cell. Every atom was free, with no symmetry. The other functionals' values are single points on that structure and on its crystal's. By our own marks, a film keeps its phase if at most a twentieth of its middle layers' bonds break, as few are new, and as vectors they lie within 0.28 Å of the crystal's on average. A bond that moves by over 1.2 Å counts as broken.", "known_errors": ["We have no measured energy for this sort of ending.", "The crystals' ionisation energies in HSE06, one-shot or self-consistent, against 9 from photoemission on oxides and GaN: 7% off on average (our mark is 10%), and 3 are too large in size; the changes between them are 71% off (mark 50%), and 24 of 27 go the right way. This missed our marks.", "A search with twice the effort, from another seed, found a lower form, by over 0.02 J/m², in 3 of 34 films with an ending or moved ions that keep their phase. The largest gain was 0.09 J/m², or 8% of their mean surface energy.", "The records give the forms so found, but a film with no such start may have missed as much.", "With hydrogen on the faces, the levels depend on which of several nearly tied arrangements is lowest. In 33 of our first 94 watered films with several forms, those within 0.1 eV of each other differed by over 0.5 eV in the vacuum's step, and by up to 1.9 eV, or 30% of an ionisation energy.", "In PBEsol, Quantum ESPRESSO's energies for each area differ from VASP's by 1.1% on average, in 82 of our bare films.", "On average over the 39 of our bare AlN films that had both, one-shot HSE06 differs from self-consistent HSE06 by 0.2% in the energy for each area, +0.12 eV (+1.9%) in the ionisation energy and +0.01 eV (+0.3%) in the gap."], "doubts": ["Some of these results are doubtful; see the notes after them."], "thickness_at_the_crystal's_density_nm": 0.99, "r²SCAN+rVV10_phase": "Of the 48 bonds that its middle has as cut, it has broken 0, and it has made 0 new. As vectors they lie 0.17 Å from the crystal's. The coordination there is 4.0. So it keeps its phase.", "energies": {"about": "The film's energy over that of its crystal and the gases, for the area of its two faces, so it's their mean. The cell takes up 3 H2O, as free molecules at 0 K.", "surface_energy_J_per_m2": {"r²SCAN+rVV10": -0.073, "r²SCAN": -0.176, "PBEsol": -0.138, "LDA": -0.267, "one-shot HSE06": -0.057, "HSE06": -0.062}, "the_compound's_usual_phase": "wurtzite (P6₃mc)", "the_film's_energy_over_that_phase's_crystal_and_the_gases_meV_per_cation": {"r²SCAN+rVV10": -19.0, "r²SCAN": -45.9, "PBEsol": -35.8, "LDA": -69.5, "one-shot HSE06": -14.9, "HSE06": -16.1}, "energy_of_the_change_from_the_bare_film_eV": {"for": "each pair of charges", "r²SCAN+rVV10": -3.53, "r²SCAN": -3.436, "PBEsol": -3.313, "LDA": -3.46, "one-shot HSE06": -3.129, "HSE06": -3.13, "methods_agree_on_the_sign": "yes"}}, "r²SCAN+rVV10_stress": {"about": "The film's stress beyond its crystal's, as the mean of its two faces. It's positive where a face would shrink, and x is along the cell's first axis.", "surface_stress_N_per_m": {"xx": 3.17, "yy": 2.53, "xy": 0.56}}, "r²SCAN+rVV10_polarisation": {"the_crystal's_bound_charge_by_formal_charges": "2.84 e on each face of the cell (136 μC/cm²), positive on the top", "opposite_charge_of_the_moved_ions_e": 3, "cations'_mean_shift_against_the_anions_along_x_y_and_the_normal_A": {"in_the_crystal": [0.0, 0.0, 0.588], "in_the_film's_middle": [0.002, 0.001, 0.617]}, "about_that_shift": "The film's is the crystal's, plus the mean change in each middle cation's offset from the centre of the 5 anions that are its nearest in the unstrained crystal.", "that_shift_in_the_middle_along_the_crystal's_as_percent_of_it": 105}, "levels_eV": {"the_top's_vacuum_over_the_bottom's": {"r²SCAN+rVV10": 1.23, "r²SCAN": 1.24, "PBEsol": 1.17, "LDA": 1.15, "HSE06": 1.21}, "about_the_edges": "Against the vacuum beside each face. The film's own edges are its last filled and first empty levels, wherever in the film they lie. The crystal's edges are those of the bulk, placed by the mean potential at the middle layers' cations, so they leave out surface states and confinement.", "the_film's_own_edges": {"r²SCAN+rVV10": {"top": {"ionisation_energy": 4.84, "electron_affinity": 2.04}, "bottom": {"ionisation_energy": 3.61, "electron_affinity": 0.8}, "gap": 2.8}, "one-shot HSE06": {"top": {"ionisation_energy": 5.46, "electron_affinity": 2.05}, "bottom": {"ionisation_energy": 4.22, "electron_affinity": 0.81}, "gap": 3.41}, "HSE06": {"top": {"ionisation_energy": 5.36, "electron_affinity": 2.02}, "bottom": {"ionisation_energy": 4.15, "electron_affinity": 0.8}, "gap": 3.35}}, "the_crystal's_edges": {"r²SCAN+rVV10": {"top": {"ionisation_energy": 5.74, "electron_affinity": 0.83}, "bottom": {"ionisation_energy": 4.5, "electron_affinity": -0.41}, "gap": 4.91}, "one-shot HSE06": {"top": {"ionisation_energy": 6.3, "electron_affinity": 0.71}, "bottom": {"ionisation_energy": 5.07, "electron_affinity": -0.53}, "gap": 5.6}, "HSE06": {"top": {"ionisation_energy": 6.18, "electron_affinity": 0.54}, "bottom": {"ionisation_energy": 4.97, "electron_affinity": -0.67}, "gap": 5.64}}}, "r²SCAN+rVV10_structure": {"about": "Coordinations are Hoppe's effective ones, with their weighted bond lengths. An anion's charge is Bader's, with its hydrogens'. A face's anions are those down to 1.2 Å under its outer layer of cations.", "space_group_within_0.05_A": "Cm", "its_cut_leaves_two_like_faces": false, "the_crystal": {"coordination": 4.0, "bond_A": 1.888, "bader_charge_e": 2.42, "anions": ["8 N on 4 cations at 1.89 Å, -2.42 e"]}, "layers_of_cations_from_the_top": {"coordination": [4.7, 4.0, 4.0, 3.9], "bond_A": [1.967, 1.867, 1.891, 1.876], "bader_charge_e": [2.44, 2.43, 2.41, 2.41]}, "spacings_between_them_A": [2.78, 2.486, 2.498], "their_changes_from_the_crystal's_percent": [11.9, 0.1, 0.5], "each_face's_anions_and_any_foreign_ones_inside": {"top": ["1 N on 4 cations at 1.95 Å, -2.34 e", "3 NH on 3 cations at 1.97 Å, -1.59 e", "2 O on 3 cations at 1.92 Å, -1.69 e", "1 O on 4 cations at 1.90 Å, -1.72 e"], "bottom": ["1 N on 3 cations at 1.81 Å, -2.36 e", "3 NH on 3 cations at 1.90 Å, -1.63 e"]}, "cell_A": [[6.203, 0.0, 0.0], [3.102, 5.372, 0.0], [0.0, 0.0, 25.3]], "fractional_positions": {"H": "0.0628 0.9448 0.7237; 0.4459 0.5617 0.7237; 0.4881 0.9869 0.7182; 0.1648 0.1667 0.2769; 0.6676 0.6639 0.2769; 0.6681 0.1672 0.2763", "N": "0.0181 0.9801 0.6849; 0.4812 0.5171 0.6849; 0.5024 0.0013 0.6783; 0.8402 0.3391 0.6141; 0.6662 0.1651 0.5157; 0.6696 0.6637 0.5127; 0.1648 0.1686 0.5127; 0.1664 0.6654 0.5111; 0.3356 0.8346 0.4146; 0.3368 0.3288 0.4143; 0.8298 0.8358 0.4143; 0.8329 0.3319 0.4142; 0.1671 0.6662 0.3185; 0.1671 0.1660 0.3173; 0.6669 0.6662 0.3173; 0.6668 0.1659 0.3167", "Al": "0.6829 0.1819 0.6605; 0.1760 0.1371 0.6425; 0.6383 0.6749 0.6425; 0.1796 0.6785 0.6419; 0.8344 0.3334 0.5413; 0.3284 0.3365 0.5379; 0.8375 0.8273 0.5379; 0.3334 0.8324 0.5310; 0.6662 0.1652 0.4407; 0.6687 0.6662 0.4389; 0.1673 0.1677 0.4389; 0.1663 0.6654 0.4365; 0.8331 0.3322 0.3409; 0.3277 0.8268 0.3399; 0.8453 0.8275 0.3396; 0.3284 0.3445 0.3396", "O": "0.2939 0.3596 0.6081; 0.8606 0.7928 0.6081; 0.3319 0.8308 0.6016"}}, "notes_on_the_results": {"doubts": ["The bare film leaves this phase, so the energy of the change from it includes that, and is only rough. "]}, "run_times": ["a crystal's r²SCAN+rVV10 relaxation in VASP, with steps from PET-MAD, 4 runs (2 to 4 atoms): 84 to 162 s each on 8 vCPUs (AMD EPYC).", "a search of the faces with the learned potential PET-MAD, 5 runs (8 to 41 atoms): 173 to 656 s each on 16 vCPUs (AMD EPYC, Intel Xeon).", "a film's r²SCAN+rVV10 relaxation in VASP, with steps from PET-MAD, 5 runs (41 atoms): 327 to 631 s each on 16 vCPUs (AMD EPYC, Intel Xeon).", "relaxations with the learned potential PET-MAD, 4 runs (8 to 41 atoms): 20 to 32 s each on 8 vCPUs (AMD EPYC, Intel Xeon).", "a film's single points in VASP, in r²SCAN+rVV10, r²SCAN, PBEsol and the LDA, with Bader's charges by critic2 (41 atoms): 570 s on 16 vCPUs (AMD EPYC).", "a film's one-shot HSE06 single point in VASP, after one in r²SCAN+rVV10 (41 atoms): 271 s on 16 vCPUs (AMD EPYC).", "a film's HSE06 single point in VASP, after one in r²SCAN+rVV10 (41 atoms): 458 s on 32 vCPUs (Intel Xeon).", "a crystal's single points in VASP, in r²SCAN+rVV10, r²SCAN, PBEsol and the LDA, with Bader's charges by critic2, 3 runs (4 to 16 atoms): 78 to 229 s each on 8 vCPUs (AMD EPYC).", "a crystal's one-shot HSE06 single point in VASP, after one in r²SCAN+rVV10, 3 runs (4 to 16 atoms): 40 to 93 s each on 8 vCPUs (AMD EPYC).", "a crystal's HSE06 single point in VASP, after one in r²SCAN+rVV10 (16 atoms): 180 s on 32 vCPUs (AMD EPYC).", "a crystal's HSE06 single point in VASP, after one in r²SCAN+rVV10, 2 runs (4 atoms): 76 to 232 s each on 16 vCPUs (AMD EPYC, Intel Xeon).", "a film's r²SCAN+rVV10 relaxation in VASP, with steps from PET-MAD, 4 runs (8 atoms): 183 to 2,007 s each on 8 vCPUs (AMD EPYC, Intel Xeon).", "a film's single points in VASP, in r²SCAN+rVV10, r²SCAN, PBEsol and the LDA, with Bader's charges by critic2 (8 atoms): 169 s on 8 vCPUs (AMD EPYC).", "a film's one-shot HSE06 single point in VASP, after one in r²SCAN+rVV10 (8 atoms): 66 s on 8 vCPUs (AMD EPYC).", "a film's HSE06 single point in VASP, after one in r²SCAN+rVV10 (8 atoms): 140 s on 8 vCPUs (AMD EPYC).", "a crystal's r²SCAN+rVV10 relaxation in VASP, with steps from PET-MAD (8 atoms): 309 s on 16 vCPUs (AMD EPYC).", "a molecule's r²SCAN+rVV10 relaxation in VASP, and its single points in the other functionals (3 atoms): 457 s on 16 vCPUs (AMD EPYC)."]}